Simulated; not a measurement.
{"formula": "CuFeO2", "space_group": "P6_3/mmc", "property": "phonon spectrum", "method": {"name": "harmonic phonons by finite displacements in r²SCAN+U", "program": "The DFT code for the forces and phonopy 4.13 for the interpolation, with our own scripts for the force constants and sums", "known_error": "In our tests of r²SCAN on magnetic insulators, mostly with a U, the highest optical frequency at Γ, without any longitudinal shift, was typically 1% from the measured one and at worst 35% (17 crystals), and the entropy, which lacks the spins' part, up to 22% too low (4)."}, "notes": ["The force constants are from frozen waves at 12 distinct wavevectors, on a superlattice that is at least 10 Å across.", "In its magnetic state the force constants repeat in a cell 2 times the primitive one, in which modes are counted.", "The LO–TO splitting is from Born charges and ε∞ found by perturbation theory with PBEsol+U, on the crystal as relaxed in PBEsol+U, with a U of 3.5 eV on Fe, so the longitudinal modes and the highest frequency are less sure than the rest.", "The modes are counted in a larger cell than the crystal's primitive one, and each wave holds several of the crystal's own. So Γ, the zone's boundary and a wave that doubles the cell are here the larger cell's, and no frequency counts as the crystal's value at one of those.", "The sums over the modes are given whether or not the crystal survives to each temperature, and leave out anharmonicity, thermal expansion and the spins' part.", "An instability between the calculated wavevectors could be missed, as could a weak one to a uniform strain.", "The Debye temperature is that of a Debye spectrum with the same mean frequency, and can lie far from the usual one, which rests on the sound waves.", "The dispersion's lines are in the reciprocal axes of the conventional cell, and run from Γ up to the wave that doubles the cell in which modes are counted, so each point also has the modes that are folded onto it. A point with * is interpolated, which is least sure for the lowest branches, and can make a real mode imaginary. At ζ = 0 the longitudinal modes have their shift for that direction. The moments make some equivalent directions unlike. Each line is only one of those, and its indices don't say which.", "Wavevectors q are in the reciprocal axes of the conventional cell.", "The remaining notes are on the crystal's structure and ground state.", "r²SCAN binds monovalent Cu in oxides too weakly against divalent Cu and the metal, by about 0.1 eV for each Cu atom in our test against measurement. So it makes Cu₂O unstable against CuO and Cu, though the real one is stable.", "In our tests on oxides, the gap in r²SCAN with a U missed measured ones by 0.5 eV on average, and was about as often too wide as too narrow.", "r²SCAN+U can choose the wrong magnetic order, or give one to a crystal that really has none."], "caution": "The crystal's structure or ground state is in some doubt; see the notes after the results.", "values": {"has_imaginary_modes": false, "highest_frequency_cm-1": 728, "dispersion_in_the_larger_cell_cm-1": {"(ζ, 0, 0)": {"ζ = 0": [0, 0, 0, 50, 51, 60, 73, 96, 97, 103, 104, 128, 131, 133, 151, 172, 177, 208, 209, 244, 245, 309, 329, 337, 338, 346, 353, 353, 357, 359, 374, 374, 376, 384, 403, 424, 441, 480, 488, 488, 604, 623, 626, 647, 647, 668, 687, 728], "ζ = 1/4*": [67, 77, 81, 83, 84, 88, 90, 93, 101, 121, 135, 153, 155, 188, 198, 200, 209, 238, 249, 249, 275, 289, 319, 325, 334, 350, 361, 380, 381, 383, 389, 400, 401, 406, 416, 422, 474, 493, 506, 510, 588, 600, 625, 628, 643, 661, 671, 702], "ζ = 1/2": [61, 61, 74, 74, 96, 96, 98, 98, 126, 126, 147, 147, 177, 177, 182, 182, 207, 207, 213, 213, 332, 332, 359, 359, 360, 360, 377, 377, 393, 393, 411, 411, 418, 418, 435, 435, 488, 488, 489, 489, 603, 603, 626, 626, 644, 644, 668, 668]}, "(ζ, ζ, 0)": {"ζ = 0": [0, 0, 0, 50, 51, 60, 73, 96, 97, 103, 104, 128, 130, 133, 151, 172, 177, 208, 209, 244, 245, 309, 329, 337, 338, 338, 353, 353, 357, 361, 374, 374, 376, 384, 403, 424, 441, 485, 488, 488, 604, 623, 626, 647, 647, 668, 687, 728], "ζ = 1/3*": [66, 80, 82, 82, 86, 89, 89, 89, 100, 129, 139, 161, 169, 193, 195, 195, 203, 266, 268, 293, 298, 299, 307, 308, 342, 364, 364, 376, 386, 398, 402, 407, 408, 410, 416, 419, 487, 489, 501, 518, 584, 610, 611, 627, 653, 654, 655, 695], "ζ = 1/2": [61, 61, 74, 74, 96, 96, 98, 98, 126, 126, 147, 147, 177, 177, 182, 182, 207, 207, 213, 213, 332, 332, 359, 359, 360, 360, 377, 377, 393, 393, 411, 411, 418, 418, 435, 435, 488, 488, 489, 489, 603, 603, 626, 626, 644, 644, 668, 668]}, "(0, 0, ζ)": {"ζ = 0": [0, 0, 0, 50, 51, 60, 73, 96, 97, 103, 104, 128, 130, 132, 151, 172, 177, 208, 209, 244, 245, 309, 332, 334, 337, 348, 353, 353, 354, 357, 362, 374, 374, 376, 384, 403, 424, 441, 488, 488, 604, 626, 643, 647, 668, 668, 687, 728], "ζ = 1/4*": [15, 15, 44, 45, 61, 68, 70, 96, 97, 109, 109, 127, 128, 132, 149, 173, 176, 190, 209, 210, 289, 312, 328, 333, 339, 342, 345, 354, 359, 360, 361, 372, 372, 372, 389, 401, 426, 438, 489, 489, 606, 620, 650, 651, 664, 666, 698, 726], "ζ = 1/2": [31, 31, 31, 31, 65, 65, 97, 97, 119, 119, 120, 120, 131, 131, 141, 141, 174, 174, 210, 210, 319, 319, 321, 321, 339, 339, 346, 346, 364, 364, 366, 366, 368, 368, 396, 396, 432, 432, 490, 490, 611, 611, 658, 658, 660, 660, 716, 716]}}, "density_of_states": {"bin_width_cm-1": 40, "percent_of_modes": [0, 8, 11, 8, 7, 6, 3, 4, 10, 10, 9, 1, 7, 0, 2, 6, 6, 2, 0]}, "mean_frequency_cm-1": 328, "mean_frequency_by_element_cm-1": {"Cu": 158, "Fe": 237, "O": 457}, "debye_temperature_of_the_mean_frequency_K": 629, "widest_gap_cm-1": 65, "branch_groups": [{"branches": 40, "range_cm-1": [0, 518], "kinetic_energy_percent": {"O": 42, "Fe": 30, "Cu": 28}}, {"branches": 8, "range_cm-1": [583, 728], "kinetic_energy_percent": {"O": 90}}], "zero_point_energy_meV_per_atom": 60.9, "vibrational_free_energy_meV_per_atom": {"50 K": 61, "100 K": 59, "200 K": 48, "298 K": 29, "600 K": -66, "1000 K": -247}, "vibrational_entropy_J_per_K_mol_atoms": {"50 K": 1.9, "100 K": 6.3, "200 K": 14.8, "298 K": 22.0, "600 K": 37.2, "1000 K": 49.4}, "isochoric_heat_capacity_J_per_K_mol_atoms": {"50 K": 4.0, "100 K": 8.9, "200 K": 16.0, "298 K": 19.7, "600 K": 23.4, "1000 K": 24.3}, "isochoric_specific_heat_at_298_K_J_per_g_K": 0.521, "mean_on_site_force_constant_N_per_m": {"Cu": 170, "Fe": 225, "O": 217}, "rms_displacement_along_one_axis_at_298_K_Å": {"Cu": 0.111, "Fe": 0.073, "O": 0.075}, "rms_displacement_along_one_axis_at_0_K_Å": {"Cu": 0.05, "Fe": 0.04, "O": 0.053}, "rms_displacement_by_axis_at_298_K_Å": {"Cu": {"c": 0.063, "perpendicular to c": 0.128}, "Fe": {"c": 0.085, "perpendicular to c": 0.066}, "O": {"c": 0.067, "perpendicular to c": 0.079}}}, "measured": ["Measured on CuFeO2 (R-3m): heat capacity 19.13 cal/(mol K) (298 K).", "Measured on CuFeO2 (R-3m): heat capacity 80 J/(mol K) (298 K).", "Measured on CuFeO2 (hexagonal): standard entropy 88.9 J/(mol K) (298 K).", "Measured on CuFeO2 (R-3m): standard entropy 88.7 J/(mol K).", "Measured on CuFeO2 (R-3m): standard entropy 88.6 J/(mol K)."], "structure": {"cell": {"a": 3.04, "c": 11.422}, "sites": [["Cu", "2c", "1/3", "2/3", 0.25], ["Fe", "2a", 0, 0, 0], ["O", "4f", "1/3", "2/3", 0.0901]], "relaxed_in": "r²SCAN+U (U = 2.5 eV on Fe)", "starting_structure": "a measured one from the Crystallography Open Database"}, "ground_state": {"method": "r²SCAN+U", "program": "dft", "energy_above_hull_meV_per_atom": 12, "magnetic_order": "antiferromagnetic"}, "notes_on_the_results": {"notes": ["At Γ the optical modes are at 50, 51, 60, 73, 96, 97, 103, 104, 128, 130, 131, 151, 172, 177, 208, 209, 244, 245, 309, 329, 334, 337, 338, 353, 353, 354, 357, 362, 374, 374, 376, 384, 403, 424, 441, 488, 488, 604, 623, 626, 647, 647, 668, 687 and 728 cm⁻¹. That is without the field of a longitudinal wave, which raises no mode above the highest.", "On the zone's boundary, where a wave doubles the cell, the lowest mode at each point is 31 cm⁻¹ at q = (0, 0, 1/2), 61 cm⁻¹ at q = (1/2, 0, 0), 66 cm⁻¹ at q = (1/2, 0, 1/2), 68 cm⁻¹ at q = (1/4, 1/4, 0), 72 cm⁻¹ at q = (1/4, 1/4, 1/2), 77 cm⁻¹ at q = (1/4, 0, 0) and 78 cm⁻¹ at q = (1/4, 0, 1/2). The softest has 46% of its kinetic energy on Fe, 29% on Cu and 25% on O, and moves the atoms mostly perpendicular to c.", "The forces are those of its calculated antiferromagnetic order at 0 K.", "The remaining notes are on the crystal's structure and ground state.", "In its magnetic order, a distortion strains the crystal by up to 0.2%, which is averaged out in the structure that is given."]}, "run_times": {"this_property": ["r²SCAN+U single point, 93 runs (spin-polarised): from 43 s (32 atoms, 64 k-points) to 9.9 min (128 atoms, 16 k-points) on 16 vCPUs (AMD EPYC), summing to 5.9 h.", "PBEsol+U single point (32 atoms, 28 k-points, spin-polarised): 29 s on 4 vCPUs (AMD EPYC).", "PBEsol+U single point, 2 runs (32 atoms, spin-polarised): 23 s (108 k-points) and 37 s (128 k-points) on 16 vCPUs (AMD EPYC).", "PBEsol+U relaxation (32 atoms, 56 k-points, spin-polarised, 6 steps): 36 s on 16 vCPUs (AMD EPYC).", "PBEsol+U single point with band energies, 3 runs (32 atoms, 108 k-points, spin-polarised): from 25 s (bands at 7 k-points) to 88 s (bands at 99 k-points) on 16 vCPUs (AMD EPYC), summing to 2.3 min.", "PBEsol+U DFPT permittivity and Born charges with their ground state (32 atoms, 90 k-points, 192-point k-mesh for the field's response in a reduced basis, spin-polarised): 11 min on 32 vCPUs (AMD EPYC).", "phonopy, phonon spectrum and thermal properties from given force constants (16 atoms): 3 s on 4 vCPUs (AMD EPYC).", "phonopy, phonon density of states from given force constants (16 atoms): 2 s on 4 vCPUs (AMD EPYC).", "phonopy, phonon dispersion from given force constants (16 atoms): 1 s on 4 vCPUs (AMD EPYC).", "Together these used 101 vCPU-hours."]}}